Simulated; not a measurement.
{"formula": "Cu2CdSiTe2S2", "space_group": "C2", "property": "refractive index and optical absorption", "method": {"name": "r²SCAN by independent particles, moved to HSE06's gap, without excitons, local fields, phonons or spin–orbit coupling", "program": "dft", "known_error": "In our tests on 54 crystals with direct gaps over 1.2 eV, it missed the refractive index measured below the gap by 3% on average, while Abbe numbers were about a quarter too high, and absorption near the edge was often only half the measured."}, "notes": ["If p, d or f levels of Te form a band edge, spin–orbit coupling mixes them, which can shrink the spread between polarisations.", "The onsets share the error of HSE06's gap. In our tests on 80 compounds of Cu or Ag, HSE06 missed the measured gap by 0.35 eV on average, and was usually too narrow.", "The remaining notes are on the crystal's structure and ground state.", "r²SCAN puts Cu's and Ag's filled d levels too high, so such a compound's gap is typically 0.6 to 1.1 eV too narrow, and can close."], "caution": "Some of these results are doubtful; see the notes after them.", "values": {"refractive_index_at_long_wavelengths": 2.83, "electronic_permittivity": 8.0, "refractive_index_at_589_nm": 3.21, "refractive_index_at_589_nm_by_polarisation": {"at 17° from c": 3.15, "along b": 3.22, "at 43° from a": 3.27}, "birefringence_at_long_wavelengths": 0.113, "birefringence_at_589_nm": 0.115, "abbe_number": null, "onset_of_direct_absorption_at_1_per_μm_eV": 1.75, "onset_above_band_gap_eV": 0.13, "onset_of_direct_absorption_at_10_per_μm_eV": 2.67, "direct_absorption_at_589_nm_per_μm": 3.5, "efficiency_of_an_ideal_solar_cell_0.5_μm_thick_by_direct_absorption_percent": 25.7}, "structure": {"cell": {"a": 12.281, "b": 5.805, "c": 5.792, "beta": 115.89}, "sites": [["Cu", "4c", 0.25, 0, 0.3014], ["Cd", "2a", 0, 0.4802, 0], ["Si", "2b", 0, 0.0436, 0.5], ["Te", "4c", 0.1387, 0.7884, 0.8628], ["S", "4c", 0.126, 0.2372, 0.4034]], "relaxed_in": "r²SCAN", "starting_structure": "a calculated one from the Open Quantum Materials Database"}, "ground_state": {"method": "r²SCAN", "program": "dft", "energy_above_hull_meV_per_atom": 58, "magnetic_order": "none"}, "notes_on_the_results": {"notes": ["Every transition is moved up by 0.64 eV, which makes the least direct gap 1.62 eV, as in HSE06. That is also its band gap.", "The transition across r²SCAN's least direct gap, at Γ, is allowed: its Kane energy 2|p|²/m is 1.68 eV, as a mean over polarisations. Another strong transition lies only 0.12 eV higher, and isn't counted.", "Some polarisation reaches 1 per μm at 1.65 eV, and at 1.93 eV all of them do, a spread of 0.28 eV. The first polarisation lies at 54° from c and the last at 29° from c, 82° apart.", "Up to 9 eV, the mean ε₂, smoothed, has peaks of 10 at 4.3 eV and 9.5 at 5.7 eV.", "Light of 589 nm lies above the direct gap, so the index there is the real part of a complex one, which we haven't tested and which can change fast with the wavelength. The mean index rises by 0.2091 from 656 to 486 nm, for an Abbe number of 10.6, which doesn't count, since the crystal absorbs at or near those wavelengths.", "Sunlight (AM1.5G) offers 24.8 mA/cm² above the band gap of 1.62 eV, of which a film 500 nm thick on a mirror, with no reflection at its front, absorbs 21.2. With only the radiative loss of a perfect absorber with that gap, a film's efficiency would be 25.7%.", "Spin–orbit coupling, which is left out, narrows the least direct gap by 0.07 eV, and may move the onsets by as much."]}, "run_times": {"this_property": ["HSE06 single point with band energies (8 atoms, 75 k-points, bands at 2 k-points): 38 s on 16 vCPUs (AMD EPYC).", "r²SCAN single point with independent-particle optics, 2 runs (8 atoms, 200 k-points): 35 s (1 k-point for the optics, 13 empty bands) and 6.1 min (35 empty bands) on 4 vCPUs (AMD EPYC).", "Together these used 37 vCPU-minutes."]}}